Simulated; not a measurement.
{"formula": "EuPt2InSi", "space_group": "P4/nmm", "property": "electric field gradients and quadrupole couplings", "method": {"name": "r²SCAN", "program": "dft", "known_error": "These runs use the DFT code's usual PAW data, as the ground state did."}, "notes": ["The gradients are for atoms at rest. Vzz is the tensor's principal value of largest size. A coupling is the size of eQVzz/h, for the isotope's tabulated quadrupole moment Q (Stone, IAEA, INDC(NDS)-0833, 2021). A site's number counts its element's sites in the structure's order.", "Spin–orbit coupling is left out, which can move the gradients at and beside Eu, Pt and In. In our tests it moved some heavy elements' by next to nothing, and Bi's in Bi₂Se₃ by over half.", "We haven't compared a gradient at Eu with measurement, so the known error doesn't cover it.", "The gradients are those of the magnetic state, whose order, uneven filling of the orbitals or slight distortion can give a site a gradient or an asymmetry that the structure's symmetry forbids. Where it makes a site's atoms differ, the largest is given. An NQR line leaves out the hyperfine field of that order, which would split it.", "The remaining notes are on the crystal's structure and ground state.", "r²SCAN puts Eu's filled 4f levels too high, which narrows the gap of a compound of divalent Eu or closes it, and its volume can be 5% too small.", "r²SCAN can choose the wrong magnetic order in a metal."], "caution": "Some of these results are doubtful; see the notes after them.", "values": {"sites": {"Eu": {"Vzz_1e21_V_per_m2": 7.34, "asymmetry": 0.01, "isotope": "151Eu", "quadrupole_coupling_size_MHz": 160, "highest_NQR_line_MHz": 48.1}, "Pt1": {"Vzz_1e21_V_per_m2": 7.6, "asymmetry": 0.03, "Vzz_axis": "along c"}, "Pt2": {"Vzz_1e21_V_per_m2": -12.5, "asymmetry": 0.13, "Vzz_axis": "along c (towards a neighbouring Si)"}, "In": {"Vzz_1e21_V_per_m2": -6.68, "asymmetry": 0.05, "isotope": "115In", "quadrupole_coupling_size_MHz": 125, "highest_NQR_line_MHz": 20.8}, "Si": {"Vzz_1e21_V_per_m2": -1.77, "asymmetry": 0.01}}}, "structure": {"origin_choice": 2, "cell": {"a": 4.316, "c": 10.693}, "sites": [["Eu", "2c", 0.25, 0.25, 0.2353], ["Pt", "2a", 0.75, 0.25, 0], ["Pt", "2c", 0.25, 0.25, 0.6665], ["In", "2b", 0.75, 0.25, 0.5], ["Si", "2c", 0.25, 0.25, 0.8866]], "relaxed_in": "r²SCAN", "starting_structure": "a calculated one from the Open Quantum Materials Database"}, "ground_state": {"method": "r²SCAN", "program": "dft", "energy_above_hull_meV_per_atom": 0, "magnetic_order": "antiferromagnetic"}, "notes_on_the_results": {"notes": ["By Löwdin's projections in the DFT code, Pt1's d orbitals hold 8.99 electrons, and dxy + dx²−y² − (dxz + dyz)/2 − dz² is −0.06, with z along the axis of Vzz; Pt2's d orbitals hold 9.06 electrons, and dxy + dx²−y² − (dxz + dyz)/2 − dz² is +0.11, with z along the axis of Vzz. These counts move charge from anions to cations, so they compare only between sites with like neighbours, and to about 0.03 electron. A positive imbalance makes Vzz more positive, but uneven p orbitals, which aren't counted, often outweigh it.", "The gradient at Pt1 and Pt2 is what is left of large parts that cancel.", "At Eu, In and Si, a coarser mesh of k-points may change the gradient by up to a quarter, or by 0.04 × 10²¹ V/m² where it is small.", "We haven't compared a gradient at Pt1 and Pt2 with measurement, so the known error doesn't cover it.", "The remaining notes are on the crystal's structure and ground state.", "Spin–orbit coupling takes the ground state's density of states at the Fermi level from 0.73 to 0.88 per eV per atom."]}, "run_times": {"this_property": ["r²SCAN single point with electric field gradients (20 atoms, 486 k-points, spin-polarised): 5.1 min on 16 vCPUs (Intel Xeon).", "r²SCAN single point with electric field gradients on a coarser k-mesh as a check (20 atoms, 216 k-points, spin-polarised): 1.9 min on 16 vCPUs (Intel Xeon).", "r²SCAN single point (20 atoms, 216 k-points, spin-polarised): 2.4 min on 16 vCPUs (Intel Xeon).", "Together these used 2.5 vCPU-hours."]}}